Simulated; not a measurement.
{"formula": "C17H10AgF5N4O2", "space_group": "P-1", "property": "point defect", "of": {"defect": "S on F's site", "site": ["F", "2i", 0.3918, 0.665, 0.1962]}, "method": {"name": "r²SCAN+rVV10 supercell at one k-point, searched from several starting structures in PBEsol, relaxed in VASP, given its energies by single points in our DFT code, corrected for its size, and set against HSE06's band edges", "program": "VASP 6.6.1 for the supercells' structures, with our DFT code for their energies, our DFT code for the band edges and the permittivity, and pydefect 0.10.1 for the correction", "known_error": "Twenty-four acceptors' levels were 0.26 eV from measured ones on average, and mostly too deep; formation energies were 0.5 eV off for Schottky and Frenkel pairs, nearly all in halides, and a like calculation of neutral oxygen vacancies was 0.8 eV off. All those tests but the oxygen vacancies' had VASP's energies for the supercells, and not our DFT code's. The cells weren't relaxed again in our DFT code, which would usually change the energies only slightly. A capture's relaxation and emission peak are more sensitive to that."}, "notes": ["Charges from +1 to −1 were calculated, in a supercell of 156 atoms whose images lie 10.8 Å apart. There, at one mean-value k-point, away from Γ, VASP relaxed eleven defect structures with PBEsol, and then, with r²SCAN+rVV10, the best at each charge that the defect held. A relaxation stops, often at its first step in the second functional, once it is predicted to gain under 4 meV more in the first or 8 meV in the second, and that gain is counted. One that runs out of steps may have up to 50 meV left. The size correction (after Kumagai and Oba) uses a static permittivity of 3.1 to 4.7 by axis. Of three sites it is on the one that is lowest at a charge of −1, by 0.05 and 0.27 eV in PBEsol. Its other charges were started only there, and on another site its levels may differ. Of the five sites that F has, only three were calculated.", "The remaining notes are on the crystal's structure and ground state.", "r²SCAN+rVV10 puts Cu's and Ag's filled d levels too high, so such a compound's gap is typically 0.6 to 1.1 eV too narrow, and can close."], "caution": "Some of these results are doubtful; see the notes after them.", "values": {"host_band_gap_eV": 2.82, "stable_charges": [1, 0, -1], "transition_levels": [{"charges": "+1/0", "above_valence_band_eV": 0.32, "below_conduction_band_eV": 2.5}, {"charges": "0/-1", "above_valence_band_eV": 1.81, "below_conduction_band_eV": 1.01}], "formation_energy_with_fermi_level_at_valence_band_top_eV": {"+1": 1.37, "0": 1.69, "-1": 3.51}, "formation_energy_with_fermi_level_in_mid_gap_eV": 1.69, "growth_for_these_energies": {"chemical_potentials_from_elements_at_0_K_eV": {"S": -0.32, "F": -2.61}, "in_equilibrium_with": ["the phases into which the crystal would decompose, in its place", "elemental Ag", "solid NH₄(HF)₃F from the Materials Project", "solid NH₄HF₂ from the Materials Project", "solid Ag₂S from the Materials Project"]}, "unpaired_electrons": {"+1": 0, "0": 1, "-1": 0}, "capture_of_a_carrier": {"charge_before": -1, "captures": "hole", "zero_phonon_line_eV": 1.81, "relaxation_energy_eV": null, "mean_phonon_energy_meV": null, "huang_rhys_factor": null, "classical_barrier_to_nonradiative_capture_eV": null, "emission_peak_if_radiative_eV": null, "emission_width_at_300_K_eV": null}}, "structure": {"cell": {"a": 5.419, "b": 10.325, "c": 14.999, "alpha": 73.44, "beta": 87.53, "gamma": 83.77}, "sites": [["Ag", "2i", 0.1696, 0.0417, 0.3881], ["C", "2i", 0.0252, 0.3615, 0.0094], ["C", "2i", 0.0862, 0.3774, 0.5635], ["C", "2i", 0.1164, 0.5436, 0.4143], ["C", "2i", 0.1485, 0.586, 0.9347], ["C", "2i", 0.1706, 0.446, 0.9452], ["C", "2i", 0.1985, 0.6913, 0.6297], ["C", "2i", 0.2061, 0.4204, 0.4769], ["C", "2i", 0.2249, 0.811, 0.8236], ["C", "2i", 0.2452, 0.7846, 0.1863], ["C", "2i", 0.2658, 0.8386, 0.2726], ["C", "2i", 0.3011, 0.6755, 0.8659], ["C", "2i", 0.3329, 0.884, 0.0961], ["C", "2i", 0.3813, 0.8855, 0.7575], ["C", "2i", 0.4024, 0.6062, 0.6146], ["C", "2i", 0.4236, 0.3395, 0.4525], ["C", "2i", 0.4633, 0.3718, 0.1621], ["C", "2i", 0.4715, 0.2004, 0.498], ["O", "2i", 0.08, 0.9152, 0.2852], ["O", "2i", 0.4632, 0.8029, 0.3149], ["N", "2i", 0.1585, 0.8212, 0.5805], ["N", "2i", 0.3246, 0.8751, 0.516], ["N", "2i", 0.3231, 0.298, 0.2274], ["N", "2i", 0.4028, 0.1686, 0.2685], ["H", "2i", 0.044, 0.2542, 0.0147], ["H", "2i", 0.0468, 0.8599, 0.8379], ["H", "2i", 0.0566, 0.6565, 0.6818], ["H", "2i", 0.157, 0.2856, 0.6151], ["H", "2i", 0.2029, 0.5757, 0.3463], ["H", "2i", 0.298, 0.4028, 0.9012], ["H", "2i", 0.3311, 0.9921, 0.7233], ["H", "2i", 0.3444, 0.1475, 0.5498], ["H", "2i", 0.3818, 0.4746, 0.1303], ["H", "2i", 0.4188, 0.4997, 0.6534], ["F", "2i", 0.0109, 0.7606, 0.173], ["F", "2i", 0.1768, 0.9978, 0.0734], ["F", "2i", 0.3426, 0.8285, 0.0251], ["F", "2i", 0.3918, 0.665, 0.1962], ["F", "2i", 0.4409, 0.0831, 0.8937]], "relaxed_in": "r²SCAN+rVV10", "starting_structure": "a measured one from the Crystallography Open Database"}, "ground_state": {"method": "r²SCAN+rVV10", "program": "our DFT code", "energy_above_hull_meV_per_atom": 345, "magnetic_order": "none"}, "notes_on_the_results": {"notes": ["Aligned by the mean electrostatic potential, HSE06's valence-band top lies 0.79 eV below r²SCAN+rVV10's, and its conduction-band bottom 0.37 eV above r²SCAN+rVV10's, whose gap is 1.66 eV with the supercell's settings. Unless it is said below, a deep level stays put while those edges move, so its depth changes by that edge's shift.", "The formation energies and levels are from single points in our DFT code with r²SCAN+rVV10, at the same k-point, on the structures that VASP relaxed: the perfect cell's and the defect's at charges of +1, 0 and −1. The elements' energies are our DFT code's too, as the chemical potentials are. The structures, the spins, the orbitals that decide which states count and the relaxation that follows a capture are VASP's. So are r²SCAN's own gap and band edges above, and the energy by which the perfect crystal traps a carrier, which therefore compares only roughly with the energies here.", "At a charge of −1, it has 1 C at 1.76 Å, where F had 1 C at 1.37 Å, and lies 0.7 Å off the site, and 2 F atoms have moved 0.9 Å off their sites. At a charge of 0, with one unpaired electron and 54% of the atoms' spin on one S, it has 1 C at 1.72 Å, where F had 1 C at 1.37 Å, and lies 1.0 Å off the site, and 2 F atoms have moved 0.9 to 1.1 Å off their sites. At a charge of +1, it has 1 O at 1.74 Å and 1 C at 1.80 Å, where F had 1 C at 1.37 Å, and lies 0.8 Å off the site.", "By these energies the crystal can't form from F₂, H₂, N₂ and O₂ at 1000 K and 1 bar (−1.09 eV for F, −0.71 eV for H, −1.03 eV for N and −1.10 eV for O), so, of the growths that its competing phases allow, the one that needs the least of those gases is taken, whether or not it is the best. These energies put the crystal 342 meV per atom above its competing phases of other formulas, so it is taken as level with them, which narrows the chemical potentials' range or fixes them.", "At a charge of −1 the defect can capture a hole from the valence-band top, which frees 1.81 eV. The energy that the atoms then give to phonons is uncertain, since before they move the captured carrier may lie partly in a band, so it isn't given, and nor is what follows from it. Any error in HSE06's gap passes into these energies. The hole is taken from its band's edge, though by this method it first traps itself in this crystal, by 0.45 eV, which would lower the zero-phonon line by as much.", "No growth is in equilibrium with so unstable a crystal. Its own atoms' chemical potentials are on average 0.34 eV higher than those that are used, and one element's may be many times that, which would shift the formation energies, but not the levels. The supercell's shape and volume were held, and the strain around this S reaches its images, so the formation energies may be too high or too low.", "The level (+1/0) lies inside r²SCAN's own valence band, and would leave the gap if it moved with that edge to HSE06's. By this method, the last hole at a charge of +1 is bound hardly more deeply, if at all, than one that traps itself in the perfect crystal, which gains 0.45 eV with its self-interaction avoided. So it may belong or pass to the host, and that charge may not be stable. Only the nearest neighbours are listed, so longer bonds may be left out. HSE06 often makes so wide a gap too narrow, by a few tenths of an eV or, in the widest, by over 2 eV, so levels may lie further from one edge or both than is given, and one just inside the true gap may be missed. The edges' error also passes into the formation energies of charged states, and of those with a shallow or localised carrier.", "The remaining notes are on the crystal's structure and ground state.", "Its volume ends 7% smaller than in the measured structure from which it began. The calculation leaves out thermal and zero-point expansion."]}, "run_times": {"this_property": ["Our DFT code, r²SCAN single point, 2 runs (78 atoms): 12 s (18 k-points) and 31 s (60 k-points) on 16 vCPUs (AMD EPYC).", "Our DFT code, r²SCAN single point with band energies, 3 runs (78 atoms): from 19 s (30 k-points, bands at 4 k-points) to 37 s (18 k-points, bands at 57 k-points) on 16 vCPUs, summing to 84 s.", "Our DFT code, HSE06 single point (78 atoms, 8 k-points): 3.4 min on 32 vCPUs (Intel Xeon).", "Our DFT code, r²SCAN DFPT Γ-point phonons, permittivity and Born charges with their ground state (78 atoms, 24 k-points, further k-points of its own for the field's response): 9.3 min on 16 vCPUs (AMD EPYC).", "pydefect, finite-size charge corrections, 11 runs: 2 to 3 s each on 4 vCPUs, summing to 25 s.", "Our DFT code, r²SCAN+rVV10 single point, 4 runs (156 atoms, 1 k-point): from 62 s (spin-polarised) to 1.9 min (charged cell) on 4 vCPUs (Intel Xeon), summing to 6.3 min.", "Our DFT code, r²SCAN+rVV10 single point with band energies (78 atoms, 30 k-points, bands at 4 k-points): 59 s on 16 vCPUs (Intel Xeon).", "Its runs, timed or not, include those on the perfect crystal, and any on an element, but not those behind its hull of competing phases."]}}